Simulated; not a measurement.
{"formula": "Ba3Fe10SnO20", "space_group": "C2/m", "property": "magnetic ground state among collinear orders", "method": {"name": "r²SCAN+U (U = 2.5 eV on Fe)", "program": "dft", "known_error": "On oxides and halides with a U in our tests, it told rightly whether a magnet has a net moment or is an antiferromagnet in 158 of 184, missed measured ordered moments by 0.3 μB on average, and gave an order to 10 of 11 that really have none. Its competing phases and elements may have used any of our builds. Put on one zero, their energies agreed within 0.13 meV per atom in nine of ten, but about one magnetic run in fifty ended in another state."}, "notes": ["The moments are spins alone, and a site's is that within a sphere whose radius is about 0.4 of its atom's shortest bond.", "A label such as Fe1 counts that element's sites, in the structure's order.", "The values with spin–orbit coupling rest on a further run, with no atom moved and the spins started along c. All the others leave it out.", "In our tests on oxides, the gap in r²SCAN with a U missed measured ones by 0.5 eV on average, and was about as often too wide as too narrow."], "caution": "Some of these results are doubtful; see the notes after them.", "structure": {"cell": {"a": 16.153, "b": 11.904, "c": 5.256, "beta": 107.84}, "sites": [["Ba", "2a", 0, 0, 0], ["Ba", "4i", 0.28, 0, 0.2674], ["Fe", "4h", 0, 0.3635, 0.5], ["Fe", "8j", 0.1386, 0.2834, 0.166], ["Fe", "8j", 0.1443, 0.1375, 0.6576], ["Sn", "2b", 0, 0.5, 0], ["O", "4i", 0.0988, 0, 0.5167], ["O", "4i", 0.4351, 0, 0.6055], ["O", "8j", 0.0741, 0.3782, 0.8863], ["O", "8j", 0.0833, 0.2548, 0.4279], ["O", "8j", 0.1416, 0.1426, 0.0104], ["O", "8j", 0.24, 0.3607, 0.3252]], "relaxed_in": "r²SCAN+U (U = 2.5 eV on Fe)", "starting_structure": "a calculated one from the Materials Project"}, "values": {"magnetic_order": "antiferromagnetic", "kind_of_order_is_decided_in_this_method": true, "net_moment_μB_per_formula_unit": 0.0, "site_moments_μB": {"Fe1": [3.97, -3.97], "Fe2": [3.68, -3.68], "Fe3": [3.67, -3.67], "O3": [0.04, -0.04], "O4": [0.07, -0.07]}, "with_spin_orbit": {"sizes_of_spin_moments_μB": {"Fe": {"from": 3.67, "to": 3.97}}}, "without_it_on_the_same_k_points": {"sizes_of_spin_moments_μB": {"Fe": {"from": 3.67, "to": 3.97}}}, "list_of_orders": [{"order": "the ground state's order (spins opposed in all of the Fe2–Fe3 pairs at 3.11 Å, all of the Fe1–Fe1 pairs at 3.22 Å, all of the Fe1–Fe2 pairs at 3.41 Å, all of the Fe2–Fe3 pairs at 3.48 Å and all of the Fe1–Fe2 pairs at 3.68 Å)", "energy_meV_per_magnetic_atom": -251}, {"order": "spins opposed in all of the Fe2–Fe3 pairs at 3.11 Å, all of the Fe1–Fe1 pairs at 3.22 Å, half of the Fe1–Fe2 pairs at 3.41 Å, all of the Fe2–Fe3 pairs at 3.48 Å and half of the Fe1–Fe2 pairs at 3.68 Å", "energy_meV_per_magnetic_atom": -237}, {"order": "spins opposed in all of the Fe2–Fe3 pairs at 3.11 Å, none of the Fe1–Fe1 pairs at 3.22 Å, half of the Fe1–Fe2 pairs at 3.41 Å, all of the Fe2–Fe3 pairs at 3.48 Å and half of the Fe1–Fe2 pairs at 3.68 Å", "energy_meV_per_magnetic_atom": -236}, {"order": "parallel spins", "energy_meV_per_magnetic_atom": 0}]}, "ground_state": {"method": "r²SCAN+U", "program": "dft", "energy_above_hull_meV_per_atom": 15}, "notes_on_the_results": {"notes": ["By their coarse meshes of k-points, the list's energies can be several meV off.", "Spins are opposed in all of the Fe2–Fe3 pairs at 3.09 Å and in all at 3.21 Å. The pairs that O bridges at over 140° are Fe–O–Fe at 3.47 Å (141°), all opposed.", "This is the lowest state found from 77 collinear starts. The list's distances and energies, per Fe, are from rougher runs with fewer k-points, on the structure relaxed from parallel spins. With the two compared states relaxed and with the full k-points, this state lies 266 meV per Fe below parallel spins. The list leaves out further states, from −223 up."]}}